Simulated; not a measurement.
{"formula": "LaMgB12", "space_group": "P4/mmm", "property": "optical response and colour of a metal", "method": {"name": "r²SCAN", "program": "dft", "known_error": "In our tests on 21 metals, its reflectance near 633 nm missed the measured one by 4 percentage points in the median, but by 19 to 28 in copper, TiN and AuAl₂, and in an earlier test by 38 in VN."}, "notes": ["The spectrum is that of independent particles, without local fields or spin–orbit coupling. The free electrons' damping isn't calculated, but taken as 0.1 eV. The transitions between bands are smeared by 0.1 eV, and their lifetimes, which would smooth peaks and dips, are left out.", "A reflectance is a flat surface's at normal incidence, and the colour is that of its mirror reflection in daylight. They and ε are means over polarisations. The film is free-standing and has that mean ε, and the sunlight is AM1.5G. The sphere is far smaller than the wavelength, and a value for a range is a mean over photon energy.", "r²SCAN misplaces the f levels of La, so the transitions from or to them are unreliable.", "The lowest plasmon is taken as the first energy at which ε₁ rises through zero with an ε₂ under 2, or under 5 if that zero is sharp. The strongest peak of energy loss can lie far higher. Over 8 eV ε₁ often grazes zero, so the plasmon can be many eV wide, and another zero could have counted. Its energy hasn't been tested against measurement."], "structure": {"cell": {"a": 4.123, "c": 8.267}, "sites": [["La", "1a", 0, 0, 0], ["Mg", "1b", 0, 0, 0.5], ["B", "2h", 0.5, 0.5, 0.1013], ["B", "2h", 0.5, 0.5, 0.4009], ["B", "8t", 0.2004, 0.5, 0.2528]], "relaxed_in": "r²SCAN", "starting_structure": "a calculated one from the Alexandria database"}, "values": {"unscreened_plasma_energy_of_free_electrons_eV": 3.58, "least_unscreened_plasma_energy_over_polarisations_eV": 3.18, "polarisation_of_plasmon_and_onset": "across c", "lowest_plasmon_eV": 17.7, "interband_onset_eV": null, "reflectance_percent": {"450 nm": 35, "550 nm": 28, "633 nm": 21, "650 nm": 19}, "permittivity_at_633_nm": {"ε1": 6.8, "ε2": 1.5}, "interband_ε2": {"0.5 eV": 15, "0.75 eV": 5.5, "1 eV": 5.5, "1.25 eV": 3.8, "1.5 eV": 2.2, "2 eV": 1.3, "3 eV": 8.1, "5 eV": 9.6}, "colour_CIELAB": {"L*": 59, "a*": -6, "b*": -10, "C*": 12}, "sunlight_absorbed_by_an_opaque_piece_percent": 65, "daylight_through_a_10_nm_film_percent": 65, "width_of_hyperbolic_range_eV": 0.0, "absorption_of_a_small_sphere_in_water_um2_per_um3": {"400 to 700 nm": 6.7, "700 to 1350 nm": 15}, "mean_interband_ε2_from_800_to_2500_nm": 5.4}, "ground_state": {"method": "r²SCAN", "program": "dft", "energy_above_hull_meV_per_atom": 76, "magnetic_order": "none"}, "notes_on_the_results": {"notes": ["The free electrons' plasma energy is 3.58 eV (3.8 across c and 3.2 along c). The plasmon is given for light polarised across c, where the crystal conducts best. That polarisation's ε₁ first rises through zero at 1.32 eV, but with an ε₂ of 2.1 that is too damped to count as a plasmon. With such a loss a zero counts only if its width is under a fifth of its energy, and this one's width is 0.27 eV, which depends on the assumed damping. The lowest zero that is sharp, or has little loss, is the plasmon at 17.70 eV.", "Up to 8 eV, the mean ε₂ of the transitions between bands has a local peak of 10 at 4.6 eV. For light polarised across c, the ε₂ of the transitions between bands is already over 1 at 0.3 eV, the lowest energy that is looked at, so no onset is given. A clear window, in which it stays under 1 just above the plasmon, is looked for only where the plasmon lies under 5 eV.", "Between 0.5 and 5 eV, a small sphere of it in water absorbs with its most prominent peak at 1.15 eV, where its cross-section for each volume is 37 μm² per μm³ and ε is −3.3 + 2.4i for the polarisation that absorbs most. The sphere's plasmon needs ε₁ near −3.5 and a small ε₂.", "From 0.69 eV to 0.95 eV, ε₁ is negative for one polarisation and positive for another, and that is the widest of several such stretches. But to count as hyperbolic it has to be larger in size than ε₂ in both, and no such range is 0.05 eV wide. Within that stretch it comes nearest at 0.76 eV, where ε is −22 + 7.3i across c and 5.3 + 11i along c."]}, "run_times": {"this_property": ["r²SCAN single point with independent-particle optics (14 atoms, 432 k-points, 90 bands, k·p interpolation between the k-points): 65 s on 4 vCPUs (Intel Xeon)."]}}